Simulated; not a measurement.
{"formula": "Na4La2Br9", "space_group": "P-3c1", "property": "Bader charges", "method": {"name": "r²SCAN+rVV10, with Bader's analysis of the density", "program": "our DFT code", "known_error": "In our tests on over 100 crystals, our DFT code's and VASP's mean charges of an element differed by 0.01 e in the median, and by about 0.3 e at most, in perchlorates, where our DFT code's match a calculation with all the electrons."}, "notes": ["A Bader charge is not an oxidation state: in a salt it's usually smaller, and in an alloy it also counts how the atoms share the space.", "Our own script averages the atoms' charges, and gives any maximum of the density on a bond between two like atoms of a non-metal or metalloid to those atoms.", "The remaining notes are on the crystal's structure and ground state.", "r²SCAN+rVV10 can choose the wrong magnetic order, or give one to a crystal that really has none."], "caution": "The crystal's structure or ground state is in some doubt; see the notes after the results.", "structure": {"cell": {"a": 7.467, "c": 19.702}, "sites": [["Na", "4d", "1/3", "2/3", 0.0136], ["Na", "4d", "1/3", "2/3", 0.3246], ["La", "4c", 0, 0, 0.1564], ["Br", "6f", 0.3259, 0, 0.25], ["Br", "12g", 0.0218, 0.3578, 0.9162]], "relaxed_in": "r²SCAN+rVV10", "starting_structure": "a calculated one from the Alexandria database"}, "values": {"mean_charges_e": {"Na": 0.88, "La": 1.78, "Br": -0.78}, "mean_basin_volumes_Å3": {"Na": 9.6, "La": 23.8, "Br": 42.7}}, "ground_state": {"method": "r²SCAN+rVV10", "program": "our DFT code", "energy_above_hull_meV_per_atom": 59, "magnetic_order": "ferromagnetic", "kind_of_order_is_decided_in_this_method": false}, "notes_on_the_results": {"notes": ["The remaining notes are on the crystal's structure and ground state.", "The magnetic order is undecided, since the lowest states are too close to rank with confidence.", "The gap depends on the order: in r²SCAN+rVV10 and on the same k-points, another state, with opposed spins and no net moment, has a gap that is 0.05 eV wider.", "Where a spin is spread over several atoms, as here, the gap in r²SCAN+rVV10 was typically about half of HSE06's in our tests."]}, "run_times": {"this_property": ["Our DFT code, r²SCAN+rVV10 single point with Bader charges (30 atoms, 50 k-points, spin-polarised): 1.9 min on 16 vCPUs (Intel Xeon)."]}}